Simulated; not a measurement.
{"formula": "CaTa4O11", "space_group": "P6_322", "property": "Bader charges", "method": {"name": "r²SCAN, with Bader's analysis of the density", "program": "our DFT code", "known_error": "In our tests on over 100 crystals, our DFT code's and VASP's mean charges of an element differed by 0.01 e in the median, and by about 0.3 e at most, in perchlorates, where our DFT code's match a calculation with all the electrons."}, "notes": ["Sites are numbered by element in the order of the structure's list, and are given only where an element's atoms differ by 0.05 e or more.", "A Bader charge is not an oxidation state: in a salt it's usually smaller, and in an alloy it also counts how the atoms share the space.", "Our own script averages the atoms' charges, and gives any maximum of the density on a bond between two like atoms of a non-metal or metalloid to those atoms.", "The values leave out spin–orbit coupling.", "The remaining notes are on the crystal's structure and ground state.", "In a wide-gap oxide of Ti, V, Nb, Ta, Mo or W, the gap in r²SCAN is typically 0 to 15% below the measured edge of absorption, by our tests.", "With spin–orbit coupling a gap in r²SCAN is usually too narrow, so it needn't be nearer the real one than the gap without."], "values": {"mean_charges_e": {"Ca": 1.67, "Ta": 3.07, "O": -1.27}, "charges_of_unlike_sites_e": {"O1": -1.3, "O2": -1.23, "O3": -1.27}, "mean_basin_volumes_Å3": {"Ca": 12.5, "Ta": 8.9, "O": 13.7}}, "structure": {"cell": {"a": 6.221, "c": 12.287}, "sites": [["Ca", "2c", "1/3", "2/3", 0.25], ["Ta", "2d", "1/3", "2/3", 0.75], ["Ta", "6g", 0.6415, 0, 0], ["O", "4f", "1/3", "2/3", 0.034], ["O", "6g", 0.2457, 0, 0], ["O", "12i", 0.0545, 0.4343, 0.6557]], "relaxed_in": "r²SCAN", "starting_structure": "a measured one from the Crystallography Open Database"}, "ground_state": {"method": "r²SCAN", "program": "our DFT code", "energy_above_hull_meV_per_atom": 0, "magnetic_order": "none"}, "notes_on_the_results": {"notes": ["The basins leave out 3% of the cell, where the density is under 0.001 electrons per bohr³."]}, "run_times": {"this_property": ["Our DFT code, r²SCAN single point with Bader charges (32 atoms, 108 k-points): 51 s on 4 vCPUs (Intel Xeon)."]}}